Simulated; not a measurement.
{"formula": "BiMn3(BO3)4", "space_group": "C2", "property": "effective masses", "method": {"name": "r²SCAN+U without spin–orbit coupling or phonons, as the bare bands' conductivity masses, averaged over each edge's carriers at 300 K", "program": "The DFT code and BoltzTraP2 26.3.1"}, "notes": ["A carrier's mass is the harmonic mean over directions.", "The distance to the next band is the least at one k-point, among the states within 0.1 eV of the edge.", "The masses are averaged over magnetic domains.", "A density-of-states mass is that of one band with both spins which would hold as many carriers.", "The moments are held in their order, which a real crystal may have lost at 300 K. Another order, even of nearly the same energy, can halve or double a heavy mass.", "Values are capped at 50 mₑ. A heavier mass is only rough, and the interpolation's noise can make it far too light.", "These masses can depend strongly on the U, and with the same U two codes differed by a quarter in one of our tests. Real carriers in such a crystal may hop as small polarons, which are left out.", "Coordinates of k are in the reciprocal axes of the conventional cell.", "The remaining notes are on the crystal's structure and ground state.", "In our tests on oxides, the gap in r²SCAN with a U missed measured ones by 0.5 eV on average, and was about as often too wide as too narrow.", "r²SCAN+U can choose the wrong magnetic order, or give one to a crystal that really has none.", "With a U, an order of the d orbitals can distort a crystal far more than it really does."], "caution": "Some of these results are doubtful; see the notes after them.", "values": {"electron_mass_mₑ": 3.0, "electron_masses_by_direction_mₑ": {"along a": 1.9, "along b": 2.2, "normal to the ab plane": "over 50"}, "electron_density_of_states_mass_mₑ": 4.0, "effective_density_of_conduction_states_at_300_K_per_cm3": 2e+20, "conduction_bottom_at": "zone-boundary point k = (0, 0, 0.5)", "distance_to_the_next_conduction_band_of_its_spin_eV": 0.22, "distance_to_the_conduction_bottom_of_the_other_spin_eV": 0.01, "hole_mass_mₑ": 3.5, "hole_masses_by_direction_mₑ": {"at 4° from c": 1.5, "along b": 9.2, "at 4° from the normal to the bc plane": 12}, "hole_density_of_states_mass_mₑ": 4.5, "effective_density_of_valence_states_at_300_K_per_cm3": 2.4e+20, "valence_top_at": "near k = (0.29, 0.66, −0.42)", "distance_to_the_next_valence_band_of_its_spin_eV": 0.23, "distance_to_the_valence_top_of_the_other_spin_eV": 0.08}, "structure": {"cell": {"a": 7.41, "b": 9.269, "c": 6.497, "beta": 113.15}, "sites": [["Bi", "2a", 0, 0, 0], ["Mn", "2a", 0, 0.4293, 0], ["Mn", "4c", 0.2195, 0.7622, 0.541], ["B", "2b", 0, 0.043, 0.5], ["B", "2b", 0, 0.4779, 0.5], ["B", "4c", 0.2174, 0.7169, 0.0546], ["O", "2b", 0, 0.6291, 0.5], ["O", "2b", 0, 0.8941, 0.5], ["O", "4c", 0.0871, 0.4104, 0.3761], ["O", "4c", 0.092, 0.1101, 0.381], ["O", "4c", 0.161, 0.7973, 0.195], ["O", "4c", 0.1959, 0.2787, 0.0762], ["O", "4c", 0.2, 0.5683, 0.038]], "relaxed_in": "r²SCAN+U (U = 1.7 eV on Mn)", "starting_structure": "a calculated one from the Alexandria database"}, "ground_state": {"method": "r²SCAN+U", "program": "dft", "energy_above_hull_meV_per_atom": 24, "magnetic_order": "ferrimagnetic", "kind_of_order_is_decided_in_this_method": false}, "notes_on_the_results": {"notes": ["Electrons, whose edge lies at the zone-boundary point k = (0, 0, 0.5): 1.94 mₑ along a, 2.19 along b and 62 normal to the ab plane, with a harmonic mean of 3.04. Their density-of-states mass, that of one band with both spins which would hold as many carriers as all their valleys do, is 4.01 mₑ. At the edge's own wavevector, the next band of its spin lies 0.26 eV higher. Among the states within 0.1 eV of the edge, that vertical distance falls to about 0.22 eV. The other spin's edge lies about 0.01 eV higher.", "HSE06 puts the valence top at zone-boundary point k = (0.5, 0.5, −0.5), so the holes' masses may differ from these.", "The gap of these bands, 1.35 eV, is well under HSE06's, 2.85, but HSE06 can overstate the gaps of such compounds, so either may be the nearer.", "The remaining notes are on the crystal's structure and ground state.", "The crystal's relaxation began in space group R32 with 20 atoms in the primitive cell, and didn't keep that symmetry.", "The magnetic order is undecided, since most of the net moment is that of Mn spins, alone or in chains or layers, on which the other spins' couplings largely cancel, and no order was obtained that differs only in that these alternate.", "Against the structure on which the magnetic orders were first compared, the lowest one's relaxation strains the crystal by up to 6.3% and shifts atoms by up to 0.14 Å."], "on_the_method": {"known_error": "We have no test on magnets or on bands as narrow as its electrons' and holes', whose masses depend strongly on the functional and the U, and whose real carriers often hop as small polarons."}}, "run_times": {"this_property": ["r²SCAN+U single point with band energies, 6 runs (20 atoms, 180 k-points, spin-polarised): from 54 s (bands at 1 k-point) to 88 s (bands at 297 k-points) on 16 vCPUs (AMD EPYC), summing to 7.1 min.", "BoltzTraP2, band interpolation and Boltzmann transport (20 atoms, 6 bands, 667 irreducible k-points): 16 s on 4 vCPUs (AMD EPYC).", "Together these used 1.9 vCPU-hours."]}}